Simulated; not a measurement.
{"formula": "Pd5CuAg2", "space_group": "I4/mmm", "property": "optical response and colour of a metal", "method": {"name": "r²SCAN", "program": "dft", "known_error": "In our tests on 21 metals, its reflectance near 633 nm missed the measured one by 4 percentage points in the median, but by 19 to 28 in copper, TiN and AuAl₂, and in an earlier test by 38 in VN."}, "notes": ["The spectrum is that of independent particles, without local fields or spin–orbit coupling. The free electrons' damping isn't calculated, but taken as 0.1 eV. The transitions between bands are smeared by 0.1 eV, and their lifetimes, which would smooth peaks and dips, are left out.", "A reflectance is a flat surface's at normal incidence, and the colour is that of its mirror reflection in daylight. They and ε are means over polarisations. The film is free-standing and has that mean ε, and the sunlight is AM1.5G. The sphere is far smaller than the wavelength, and a value for a range is a mean over photon energy.", "r²SCAN puts the filled d bands of Ag too high, so any transitions from them begin too low, in a true metal by some tenths of an eV.", "The lowest plasmon is taken as the first energy at which ε₁ rises through zero with an ε₂ under 2, or under 5 if that zero is sharp."], "structure": {"cell": {"a": 6.468, "c": 5.818}, "sites": [["Pd", "2a", 0, 0, 0], ["Pd", "8f", 0.25, 0.25, 0.25], ["Cu", "2b", 0, 0, 0.5], ["Ag", "4c", 0, 0.5, 0]], "relaxed_in": "r²SCAN", "starting_structure": "a calculated one from the Alexandria database"}, "values": {"unscreened_plasma_energy_of_free_electrons_eV": 5.68, "least_unscreened_plasma_energy_over_polarisations_eV": 5.42, "polarisation_of_plasmon_and_onset": "along c", "lowest_plasmon_eV": null, "interband_onset_eV": null, "reflectance_percent": {"450 nm": 54, "550 nm": 61, "633 nm": 65, "650 nm": 66}, "permittivity_at_633_nm": {"ε1": -10, "ε2": 15}, "interband_ε2": {"0.5 eV": 51, "0.75 eV": 43, "1 eV": 32, "1.25 eV": 25, "1.5 eV": 19, "2 eV": 14, "3 eV": 9.2, "5 eV": 4.8}, "plasmonic_quality_−ε1/ε2_at_633_nm": 0.67, "colour_CIELAB": {"L*": 82, "a*": 1, "b*": 6, "C*": 6}, "sunlight_absorbed_by_an_opaque_piece_percent": 32, "daylight_through_a_10_nm_film_percent": 31, "width_of_hyperbolic_range_eV": 0.0, "absorption_of_a_small_sphere_in_water_um2_per_um3": {"400 to 700 nm": 22, "700 to 1350 nm": 4.5}, "mean_interband_ε2_from_800_to_2500_nm": 33}, "ground_state": {"method": "r²SCAN", "program": "dft", "energy_above_hull_meV_per_atom": 79, "magnetic_order": "none"}, "notes_on_the_results": {"notes": ["The free electrons' plasma energy is 5.68 eV (5.4 across c and 6.2 along c). The plasmon is given for light polarised along c, where the crystal conducts best. That polarisation's ε₁ first rises through zero at 7.05 eV, but with an ε₂ of 2.2 that is too damped to count as a plasmon. With such a loss a zero counts only if its width is under a fifth of its energy, and this one's width is 3.87 eV. That polarisation has no plasmon up to 24 eV.", "For light polarised along c, the ε₂ of the transitions between bands is already over 1 at 0.3 eV, the lowest energy that is looked at, so no onset is given.", "The absorption of a small sphere of it in water has no strong, clear peak between 0.5 and 5 eV, but rises to 99 μm² per μm³ by 5 eV. The sphere's plasmon needs ε₁ near −3.5 and a small ε₂."]}, "run_times": {"this_property": ["r²SCAN single point with independent-particle optics (8 atoms, 8×8×8 k-mesh, 138 bands, k·p interpolation between the k-points): 3.4 min on 4 vCPUs (Intel Xeon)."]}}